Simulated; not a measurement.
{"formula": "Sr4Fe6O13", "space_group": "Iba2", "property": "magnetic ground state among collinear orders", "method": {"name": "r²SCAN+U (U = 2.5 eV on Fe)", "program": "dft", "known_error": "On oxides and halides with a U in our tests, it told rightly whether a magnet has a net moment or is an antiferromagnet in 158 of 184, missed measured ordered moments by 0.3 μB on average, and gave an order to 10 of 11 that really have none. Its competing phases and elements may have used one too. Put on one zero, their energies agreed within 0.13 meV per atom in nine of ten, but about one magnetic run in fifty ended in another state."}, "notes": ["The moments are spins alone, and a site's is that within a sphere whose radius is about 0.4 of its atom's shortest bond.", "A label such as Fe1 counts that element's sites, in the structure's order.", "In our tests on oxides, the gap in r²SCAN with a U missed measured ones by 0.5 eV on average, and was about as often too wide as too narrow."], "caution": "Some of these results are doubtful; see the notes after them.", "structure": {"cell": {"a": 10.945, "b": 19.774, "c": 5.384}, "sites": [["Sr", "8c", 0.1237, 0.1556, 0], ["Sr", "8c", 0.1309, 0.3374, 0.0085], ["Fe", "8c", 0.1036, 0.4519, 0.4936], ["Fe", "8c", 0.123, 0.2555, 0.5078], ["Fe", "8c", 0.1293, 0.0334, 0.4236], ["O", "4a", 0, 0, 0.1951], ["O", "8c", 0.0035, 0.2419, 0.2514], ["O", "8c", 0.0755, 0.4539, 0.1392], ["O", "8c", 0.1144, 0.3563, 0.524], ["O", "8c", 0.1303, 0.1242, 0.5003], ["O", "8c", 0.2234, 0.036, 0.0975], ["O", "8c", 0.2475, 0.2466, 0.7612]], "relaxed_in": "r²SCAN+U (U = 2.5 eV on Fe)", "starting_structure": "a calculated one from the Materials Project"}, "values": {"magnetic_order": "antiferromagnetic", "kind_of_order_is_decided_in_this_method": true, "net_moment_μB_per_formula_unit": 0.0, "site_moments_μB": {"Fe1": [3.79, -3.79], "Fe2": [3.8, -3.8], "Fe3": [3.73, -3.73], "O1": [0.07, -0.07], "O4": [0.06, -0.06], "O5": [0.21, -0.21], "O6": [0.12, -0.12]}, "list_of_orders": [{"order": "the ground state's order (spins opposed in none of the Fe1–Fe1 pairs at 2.95 Å, all of the Fe3–Fe3 pairs at 3.01 Å, none at 3.15 Å, none of the Fe1–Fe3 pairs at 3.38 Å, all at 3.77 Å, all of the Fe2–Fe2 pairs at 3.82 Å, all at 3.88 Å and all of the Fe1–Fe2 pairs at 3.94 Å)", "energy_meV_per_magnetic_atom": -202}, {"order": "spins opposed in all of the Fe1–Fe1 pairs at 2.95 Å, none of the Fe3–Fe3 pairs at 3.01 Å, all at 3.15 Å, all of the Fe1–Fe3 pairs at 3.38 Å, all at 3.77 Å, all of the Fe2–Fe2 pairs at 3.82 Å, all at 3.88 Å and all of the Fe1–Fe2 pairs at 3.94 Å", "energy_meV_per_magnetic_atom": -199}, {"order": "spins opposed in none of the Fe1–Fe1 pairs at 2.95 Å, all of the Fe3–Fe3 pairs at 3.01 Å, none at 3.15 Å, all of the Fe1–Fe3 pairs at 3.38 Å, none at 3.77 Å, all of the Fe2–Fe2 pairs at 3.82 Å, all at 3.88 Å and all of the Fe1–Fe2 pairs at 3.94 Å", "energy_meV_per_magnetic_atom": -186}, {"order": "parallel spins", "energy_meV_per_magnetic_atom": 0}]}, "ground_state": {"method": "r²SCAN+U", "program": "dft", "energy_above_hull_meV_per_atom": 26}, "notes_on_the_results": {"notes": ["By their coarse meshes of k-points, the list's energies can be several meV off.", "Spins are parallel out to 2.96 Å, and opposed in all of the Fe3–Fe3 pairs at 3.00 Å and in none at 3.12 Å. The pairs that O bridges at over 140° are Fe–O–Fe at 3.81 to 3.91 Å (142 to 176°), all opposed.", "This is the lowest state found from 80 collinear starts. The list's distances and energies, per Fe, are from rougher runs with fewer k-points, on the structure relaxed from parallel spins. With the two compared states relaxed and with the full k-points, this state lies 213 meV per Fe below parallel spins. The list leaves out further states, from −171 up. In the list, the state at 0 is a metal."]}}